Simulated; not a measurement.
{"formula": "BaYFe4O7", "space_group": "C2", "property": "band gap and magnetic moments under pressure", "method": {"name": "r²SCAN+U (U = 2.5 eV on Fe), from cells of slightly less and more volume with the shape and atoms relaxed, at 0 K", "program": "dft", "known_error": "In our tests of r²SCAN on nine mostly stiff crystals without moments, the gap's dE/d ln V was on average 1.0 eV from the measured one and its dE/dP 7 meV per GPa, though a soft crystal's error per GPa can be many times that, and those tests say nothing of a magnet's slopes."}, "notes": ["The remaining notes are on the crystal's structure and ground state.", "In our tests on oxides, the gap in r²SCAN with a U missed measured ones by 0.5 eV on average, and was about as often too wide as too narrow.", "r²SCAN+U can choose the wrong magnetic order, or give one to a crystal that really has none.", "With a U, an order of the d orbitals can distort a crystal far more than it really does."], "caution": "Some of these results are doubtful; see the notes after them.", "structure": {"cell": {"a": 8.54, "b": 9.407, "c": 6.028, "beta": 132.32}, "sites": [["Ba", "2a", 0, 0, 0], ["Y", "2b", 0, 0.2525, 0.5], ["Fe", "4c", 0.0235, 0.6464, 0.7466], ["Fe", "4c", 0.2449, 0.3888, 0.2599], ["O", "2a", 0, 0.5218, 0], ["O", "2b", 0, 0.0151, 0.5], ["O", "2b", 0, 0.4977, 0.5], ["O", "4c", 0.1965, 0.7781, 0.4074], ["O", "4c", 0.2011, 0.2292, 0.0033]], "relaxed_in": "r²SCAN+U (U = 2.5 eV on Fe)", "starting_structure": "a calculated one from the Materials Project"}, "values": {"gap_slope_with_pressure_meV_per_GPa": 13.2, "gap_slope_with_log_volume_eV": -1.57, "least_direct_gap_slope_with_log_volume_eV": -1.62, "log_moment_slope_with_log_volume": 0.1, "hydrostatic_bulk_modulus_GPa": 119}, "ground_state": {"method": "r²SCAN+U", "program": "dft", "energy_above_hull_meV_per_atom": 48, "band_gap_eV": 1.27, "magnetic_order": "antiferromagnetic"}, "notes_on_the_results": {"notes": ["With 2% less and more volume (steps of 0.02 in ln V), and the shape and atoms relaxed, in the same magnetic order, the pressure changes by +2.48 and −2.28 GPa, which is a bulk modulus of 119 GPa. Each 1% of volume changes a by 0.48%, b by 0.15% and c by 0.49%, and the angles too.", "The r²SCAN+U gap changes by +31 meV when squeezed and by −32 meV when stretched, so dE/d ln V is −1.57 eV and dE/dP is 13.2 meV per GPa.", "The least direct gap changes by +32 meV when squeezed and by −33 meV when stretched, so its dE/d ln V is −1.62 eV and its dE/dP is 13.7 meV per GPa.", "The integral of the spin density's size, which is 1.25 μB per atom, changes by −0.21% when squeezed and by +0.19% when stretched, so d ln m/d ln V is 0.10.", "Its elastic constants didn't settle whether the structure is mechanically stable, and these results are for it with its symmetry kept.", "The remaining notes are on the crystal's structure and ground state.", "The crystal's relaxation began in space group I-4 with 13 atoms in the primitive cell, and didn't keep that symmetry.", "The lowest calculated mixture of competing phases rests on the fitted energy of Fe, with which that metal's compounds are usually off by 0.1 eV for each of its atoms, and seldom by over 0.3. Alloys and other metal-rich compounds of Fe are left out in r²SCAN+U, and one of them might lower the mixture."]}, "run_times": {"this_property": ["r²SCAN+U relaxation in a fixed cell, 7 runs (26 atoms, 108 k-points, spin-polarised): from 81 s (2 steps) to 4.8 min (7 steps) on 16 vCPUs (AMD EPYC), summing to 22 min.", "r²SCAN+U single point with band energies, 3 runs (26 atoms, 108 k-points, bands at 59 k-points, spin-polarised): 56 to 66 s each on 16 vCPUs (AMD EPYC), summing to 3.1 min.", "Together these used 6.7 vCPU-hours."]}}